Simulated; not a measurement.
{"formula": "SrPdAs2", "space_group": "Cmcm", "property": "optical response and colour of a metal", "method": {"name": "r²SCAN", "program": "dft", "known_error": "In our tests on 21 metals, its reflectance near 633 nm missed the measured one by 4 percentage points in the median, but by 19 to 28 in copper, TiN and AuAl₂, and in an earlier test by 38 in VN."}, "notes": ["The spectrum is that of independent particles, without local fields or spin–orbit coupling. The free electrons' damping isn't calculated, but taken as 0.1 eV. The transitions between bands are smeared by 0.1 eV, and their lifetimes, which would smooth peaks and dips, are left out.", "A reflectance is a flat surface's at normal incidence, and the colour is that of its mirror reflection in daylight. They and ε are means over polarisations. The film is free-standing and has that mean ε, and the sunlight is AM1.5G. The sphere is far smaller than the wavelength, and a value for a range is a mean over photon energy.", "The lowest plasmon is taken as the first energy at which ε₁ rises through zero with an ε₂ under 2, or under 5 if that zero is sharp. The strongest peak of energy loss can lie far higher. Over 8 eV ε₁ often grazes zero, so the plasmon can be many eV wide, and another zero could have counted. Its energy hasn't been tested against measurement."], "values": {"unscreened_plasma_energy_of_free_electrons_eV": 4.47, "least_unscreened_plasma_energy_over_polarisations_eV": 2.47, "polarisation_of_plasmon_and_onset": "along c", "lowest_plasmon_eV": 12.61, "interband_onset_eV": null, "reflectance_percent": {"450 nm": 33, "550 nm": 49, "633 nm": 56, "650 nm": 57}, "permittivity_at_633_nm": {"ε1": -4.0, "ε2": 9.3}, "interband_ε2": {"0.5 eV": 65, "0.75 eV": 38, "1 eV": 26, "1.25 eV": 16, "1.5 eV": 11, "2 eV": 8.8, "3 eV": 6.9, "5 eV": 7.9}, "plasmonic_quality_−ε1/ε2_at_633_nm": 0.43, "colour_CIELAB": {"L*": 76, "a*": 2, "b*": 17, "C*": 17}, "sunlight_absorbed_by_an_opaque_piece_percent": 43, "daylight_through_a_10_nm_film_percent": 49, "width_of_hyperbolic_range_eV": 0.0, "absorption_of_a_small_sphere_in_water_um2_per_um3": {"400 to 700 nm": 26, "700 to 1350 nm": 7.0}, "mean_interband_ε2_from_800_to_2500_nm": 29}, "structure": {"cell": {"a": 4.508, "b": 16.925, "c": 4.641}, "sites": [["Sr", "4c", 0, 0.1059, 0.25], ["Pd", "4c", 0, 0.3168, 0.25], ["As", "4c", 0, 0.4654, 0.25], ["As", "4c", 0, 0.7473, 0.25]], "relaxed_in": "r²SCAN", "starting_structure": "a calculated one from the Alexandria database"}, "ground_state": {"method": "r²SCAN", "program": "dft", "energy_above_hull_meV_per_atom": 7, "magnetic_order": "none"}, "notes_on_the_results": {"notes": ["The free electrons' plasma energy is 4.47 eV (4.5 along a, 2.5 along b and 5.8 along c). The plasmon is given for light polarised along c, where the crystal conducts best. That polarisation's ε₁ first rises through zero at 3.17 eV, but with an ε₂ of 6.5 that is too damped to count as a plasmon. The lowest zero that is sharp, or has little loss, is the plasmon at 12.61 eV.", "Up to 8 eV, the mean ε₂ of the transitions between bands has a local peak of 8.3 at 4.5 eV. For light polarised along c, the ε₂ of the transitions between bands is already over 1 at 0.3 eV, the lowest energy that is looked at, so no onset is given. A clear window, in which it stays under 1 just above the plasmon, is looked for only where the plasmon lies under 5 eV.", "At 633 nm, by axis, ε is −3.7 + 6.5i along a, 6.1 + 12i along b and −14 + 8.9i along c. Depending on the polarisation, it reflects 51% along a, 40% along b and 78% along c, a contrast of 37 points by the unrounded values.", "Between 0.5 and 5 eV, a small sphere of it in water absorbs with its most prominent peak at 2.64 eV, where its cross-section for each volume is 33 μm² per μm³ and ε is −3.9 + 5.2i for the polarisation that absorbs most. By 5 eV that cross-section has risen further, to 51. The sphere's plasmon needs ε₁ near −3.5 and a small ε₂.", "From 0.79 eV to 3.16 eV, ε₁ is negative for one polarisation and positive for another, and that is the widest of several such stretches. But to count as hyperbolic it has to be larger in size than ε₂ in both, and no such range is 0.05 eV wide. Within that stretch it comes nearest at 2.60 eV, where ε is 0.57 + 3.6i along a, 6.4 + 9.2i along b and −4.5 + 5.3i along c."]}, "run_times": {"this_property": ["r²SCAN single point with independent-particle optics (8 atoms, 336 k-points, 168-point k-mesh for the optics, 130 bands, k·p interpolation between the k-points): 82 s on 4 vCPUs (AMD EPYC)."]}}